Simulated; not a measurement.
{"material": "amorphous SiO₂/largely crystalline HfO₂ with an oxide layer of 50% Hg and 50% Yb", "family": "dipole layers between amorphous silica and largely crystalline hafnia", "design": {"dopant": "Yb", "codopant": "Hg", "share": 50}, "added_cations_1e14_per_cm2": {"Hg": 3.63, "Yb": 3.63}, "method": "Learned potentials made this structure. NEP89 quenched the two films, and PET-MAD relaxed them, and then, with every mass set to 25 u, melted the middle of the stack at 5000 K, held it at 3200 K for 4.5 ps, cooled it to 1400 K in 9 ps and then to 100 K, and relaxed it. r²SCAN in VASP at 420 eV (PAW, Γ point, dipole correction) then relaxed it for up to 12 steps, towards 0.12 eV/Å. Atoms tagged 0 stayed where the potentials put them, and those tagged 2 moved as one body. A threshold shift is the vacuum step of a blank, which is the same stack with a layer of HfO₂, less this stack's. The learned potential is poor for open 4f shells, so it melted Lu in place of Yb, and only the DFT relaxation tells the two apart. There Yb is trivalent, with its 4f electrons held in the core, so their levels are left out of the gap. Our DFT code has no PAW file of Eu, Gd or Yb with 4f in the core, so VASP calculated these cells. The undoped ones are our DFT code's.", "check_against_measurements": "This method missed its check: for six elements, differences between mean shifts were 0.32 V off, where 0.25 was allowed and predicting no change gives 0.44. That supports a large change's direction, and not its size. The other quantities are unchecked. No measured shift was compared for Hg. No measured shift was compared for Yb.", "limits": "There is no silicon channel, gate metal or fixed charge, and the layer was put at the interface by hand. The potentials have no explicit long-range electrostatics. PET-MAD's energies favour large dipoles more than r²SCAN's do, so it probably exaggerates differences between layers. The slab's free faces can set its gap. The melt's height is fixed by an assumed volume for each oxide, which the added thickness mostly repeats.", "note": "This is one small glass. Its step scatters from glass to glass by 0.6 to 1.2 V, depending on the layer, so only the mean of many is a prediction. A state's shares are of its weight inside VASP's PAW spheres, and another division would give other shares.", "zero_of_the_shifts": "The blank only adds HfO₂ to HfO₂, which should shift nothing, yet its vacuum step lies 0.26 ± 0.05 V from that of the stack with no layer, for an unknown cause. So the zero of these shifts is unsure by about that much, and those from the blank were mostly more negative than the measured ones.", "r2SCAN": {"vacuum_step_hafnia_less_silica_eV": -0.579, "slab_gap_eV": 1.086, "highest_filled_state_shares": {"Si": 0.0, "O": 0.91, "Hf": 0.09, "Yb": 0.0, "Hg": 0.0}, "lowest_empty_state_shares": {"Si": 0.01, "O": 0.47, "Hf": 0.02, "Yb": 0.03, "Hg": 0.47}, "threshold_shift_V": -1.262, "largest_force_left_eV_per_angstrom": 2.074, "dopants": {"Hg": {"effective_coordination_number": 2.03, "oxygen_bond_angstrom": 2.069, "share_of_its_oxygens_on_Si": 0.57, "share_of_its_oxygens_on_Hf": 0.29}, "Yb": {"effective_coordination_number": 5.37, "oxygen_bond_angstrom": 2.2, "share_of_its_oxygens_on_Si": 0.33, "share_of_its_oxygens_on_Hf": 0.72}}, "Si_O_Si_bridges": 42, "oxygens_on_one_Si": 12, "O_O_bonds": 0}, "structure_from_the_learned_potentials": {"cell_angstrom": [10.5, 10.5, 29.0], "elements": "Si O O O O Si Si O O O Si O Si O O Si Si O Si Si O O O O O O O Si O O Si O O O O O O O Si O Si Si O O Si O Si O O O O Si O O O O Si O O O Si O O Si O O Si O O Si Si Si O O O O Hf O O Hf Hf O O O O O Hf O O O O O Hf O O O Hf O O O O O O Hf O O Hf Hf Hf O O O O O Hf O O Hf Hf Hf O O Hf O O Hf O O O O Hf Hf O O Hf O Hf O Hf Hf O Hf Hf O Yb O Yb O Hg O O O Hg O Yb O O Hg O O Yb Hg", "tags": "111110100100100011010101010011010011110010011010100100100001111001011011112111211211121112121122212211112122121221111112222221212122112222122222111111111111111111", "positions_angstrom": [[5.5, 4.709, 16.684], [10.18, 8.659, 13.14], [9.703, 2.372, 14.127], [7.782, 9.06, 11.977], [6.828, 5.237, 11.646], [1.683, 9.349, 5.826], [9.014, 7.268, 9.279], [3.358, 4.165, 8.422], [4.925, 0.256, 5.584], [8.688, 8.84, 9.446], [9.61, 0.079, 6.011], [5.833, 0.377, 8.051], [0.567, 2.118, 13.309], [0.012, 7.313, 8.703], [5.95, 8.423, 5.254], [5.747, 9.278, 8.32], [8.455, 2.155, 9.912], [1.349, 4.829, 9.998], [7.364, 8.308, 6.098], [6.407, 3.632, 11.775], [2.105, 6.207, 7.67], [5.044, 1.505, 14.918], [8.967, 1.576, 5.832], [9.049, 3.914, 16.251], [4.511, 8.769, 7.375], [6.133, 9.189, 9.919], [7.072, 8.589, 7.682], [4.584, 9.181, 5.781], [8.212, 0.629, 10.408], [0.398, 0.858, 12.238], [1.116, 0.447, 8.131], [0.111, 0.058, 16.566], [8.209, 4.13, 6.523], [3.106, 8.949, 5.103], [8.362, 6.673, 13.218], [1.07, 3.324, 12.241], [7.269, 3.015, 10.551], [5.452, 0.913, 11.603], [8.014, 2.541, 6.755], [8.266, 6.064, 8.423], [8.623, 8.304, 13.177], [0.682, 6.831, 7.298], [0.907, 7.991, 6.22], [1.619, 1.94, 14.518], [4.229, 1.85, 11.14], [1.533, 2.036, 8.116], [7.694, 9.61, 10.453], [8.243, 2.182, 8.326], [9.556, 4.706, 11.762], [2.145, 10.183, 7.138], [6.48, 2.259, 6.347], [1.599, 0.232, 11.353], [10.131, 0.107, 7.568], [10.202, 5.732, 6.642], [4.786, 3.375, 11.478], [7.892, 6.78, 5.929], [8.597, 5.654, 6.873], [3.987, 2.076, 7.156], [8.492, 9.428, 5.691], [8.804, 6.826, 10.777], [0.288, 3.972, 10.965], [3.651, 6.47, 9.766], [6.815, 3.163, 13.209], [5.31, 1.259, 6.788], [0.48, 10.253, 5.132], [3.776, 1.867, 9.601], [3.064, 2.584, 8.354], [1.288, 0.07, 9.737], [2.875, 1.19, 11.773], [2.675, 5.5, 8.989], [1.301, 8.38, 13.208], [8.356, 5.76, 11.874], [0.185, 0.349, 20.172], [6.071, 5.363, 18.068], [1.92, 9.36, 22.083], [7.949, 0.725, 15.8], [4.522, 0.356, 16.394], [7.149, 8.41, 16.989], [8.918, 9.36, 22.082], [1.448, 9.135, 16.567], [1.605, 7.086, 19.778], [3.67, 9.034, 23.896], [4.927, 8.048, 18.88], [10.343, 7.898, 16.418], [7.186, 2.556, 19.509], [1.916, 1.387, 21.882], [7.944, 3.886, 18.094], [8.976, 5.635, 18.167], [3.587, 5.674, 20.092], [5.419, 4.108, 22.082], [3.958, 4.284, 16.829], [8.92, 4.112, 22.085], [6.549, 9.214, 18.736], [5.554, 0.501, 18.099], [3.669, 1.341, 23.836], [0.168, 6.593, 23.846], [3.671, 10.473, 22.365], [6.505, 3.397, 16.67], [7.169, 6.592, 23.841], [1.92, 4.112, 22.08], [10.376, 8.017, 19.796], [7.014, 0.108, 20.3], [3.704, 0.314, 20.221], [5.361, 1.688, 19.784], [0.172, 3.782, 23.895], [7.254, 7.781, 19.909], [5.419, 7.888, 23.472], [0.168, 10.475, 22.366], [5.512, 6.391, 19.736], [7.168, 3.782, 23.897], [8.508, 10.082, 18.345], [0.168, 9.036, 23.895], [8.917, 1.388, 21.885], [1.319, 4.08, 16.592], [2.608, 4.091, 18.267], [4.14, 3.052, 19.254], [5.017, 7.817, 13.24], [8.82, 1.071, 19.637], [8.956, 6.685, 19.868], [8.918, 7.888, 23.472], [8.92, 6.639, 21.888], [3.67, 6.592, 23.844], [5.418, 2.636, 23.471], [5.417, 1.387, 21.885], [0.169, 1.342, 23.838], [1.996, 0.468, 19.208], [7.167, 9.033, 23.896], [2.686, 0.339, 17.112], [5.417, 6.635, 21.888], [5.744, 5.68, 15.448], [8.919, 2.637, 23.471], [1.918, 7.889, 23.475], [1.648, 2.312, 18.493], [7.268, 5.28, 20.304], [0.17, 5.227, 22.372], [5.42, 9.358, 22.08], [3.67, 5.226, 22.37], [7.17, 1.341, 23.842], [8.757, 9.586, 16.372], [7.17, 5.224, 22.37], [1.918, 6.639, 21.891], [1.919, 2.637, 23.468], [7.17, 10.475, 22.368], [3.669, 3.783, 23.895], [6.086, 7.696, 15.219], [0.222, 5.537, 20.332], [7.7, 2.595, 14.959], [9.947, 2.79, 10.168], [5.081, 9.775, 12.682], [1.648, 6.014, 18.125], [1.9, 8.861, 14.628], [1.946, 8.901, 18.593], [2.626, 5.229, 13.702], [1.587, 6.84, 12.874], [10.459, 5.688, 16.706], [9.373, 2.414, 18.286], [4.643, 9.072, 15.775], [4.279, 6.98, 11.568], [7.928, 8.751, 14.552], [1.945, 9.257, 11.954], [0.226, 2.315, 16.348], [3.781, 3.079, 14.393]]}, "structure_after_r2SCAN": {"cell_angstrom": [10.5, 10.5, 29.0], "elements": "Si O O O O Si Si O O O Si O Si O O Si Si O Si Si O O O O O O O Si O O Si O O O O O O O Si O Si Si O O Si O Si O O O O Si O O O O Si O O O Si O O Si O O Si O O Si Si Si O O O O Hf O O Hf Hf O O O O O Hf O O O O O Hf O O O Hf O O O O O O Hf O O Hf Hf Hf O O O O O Hf O O Hf Hf Hf O O Hf O O Hf O O O O Hf Hf O O Hf O Hf O Hf Hf O Hf Hf O Yb O Yb O Hg O O O Hg O Yb O O Hg O O Yb Hg", "tags": "111110100100100011010101010011010011110010011010100100100001111001011011112111211211121112121122212211112122121221111112222221212122112222122222111111111111111111", "positions_angstrom": [[5.504, 4.662, 16.447], [10.241, 8.446, 13.11], [9.776, 2.477, 14.019], [7.835, 9.116, 11.959], [6.782, 5.228, 11.6], [1.683, 9.349, 5.826], [9.009, 7.276, 9.277], [3.358, 4.165, 8.422], [4.925, 0.256, 5.584], [8.709, 8.854, 9.441], [9.61, 0.079, 6.011], [5.833, 0.377, 8.051], [0.577, 2.169, 13.159], [0.012, 7.313, 8.703], [5.95, 8.423, 5.254], [5.747, 9.278, 8.32], [8.417, 2.182, 9.908], [1.3, 4.867, 9.938], [7.364, 8.308, 6.098], [6.351, 3.634, 11.734], [2.105, 6.207, 7.67], [5.302, 1.368, 14.801], [8.967, 1.576, 5.832], [9.08, 3.956, 16.188], [4.511, 8.769, 7.375], [6.144, 9.191, 9.918], [7.072, 8.589, 7.682], [4.584, 9.181, 5.781], [8.202, 0.66, 10.406], [0.431, 0.831, 12.205], [1.116, 0.447, 8.131], [0.242, 0.067, 16.577], [8.209, 4.13, 6.523], [3.106, 8.949, 5.103], [8.184, 6.727, 13.219], [1.12, 3.37, 12.156], [7.171, 3.023, 10.48], [5.476, 0.874, 11.574], [8.014, 2.541, 6.755], [8.266, 6.064, 8.423], [8.628, 8.33, 13.15], [0.682, 6.831, 7.298], [0.907, 7.991, 6.22], [1.682, 2.063, 14.372], [4.231, 1.776, 11.125], [1.533, 2.036, 8.116], [7.705, 9.635, 10.426], [8.243, 2.182, 8.326], [9.574, 4.796, 11.834], [2.145, 10.183, 7.138], [6.48, 2.259, 6.347], [1.623, 0.14, 11.334], [10.131, 0.107, 7.568], [10.202, 5.732, 6.642], [4.701, 3.322, 11.572], [7.892, 6.78, 5.929], [8.597, 5.654, 6.873], [3.987, 2.076, 7.156], [8.492, 9.428, 5.691], [8.744, 6.838, 10.775], [0.255, 4.063, 10.939], [3.603, 6.4, 9.887], [6.812, 3.167, 13.147], [5.31, 1.259, 6.788], [0.48, 10.253, 5.132], [3.756, 1.865, 9.608], [3.064, 2.584, 8.354], [1.315, 0.037, 9.726], [2.897, 1.103, 11.789], [2.675, 5.5, 8.989], [1.367, 8.277, 13.209], [8.291, 5.784, 11.885], [0.191, 0.393, 20.0], [5.922, 5.456, 17.808], [1.907, 9.353, 21.936], [8.377, 0.917, 15.764], [4.599, 0.252, 16.291], [7.297, 8.385, 16.906], [8.905, 9.353, 21.934], [1.54, 9.121, 16.531], [1.616, 6.975, 19.629], [3.657, 9.027, 23.748], [4.965, 8.065, 18.725], [10.386, 7.933, 16.25], [7.143, 2.544, 19.392], [1.903, 1.38, 21.734], [7.873, 3.958, 18.115], [8.908, 5.72, 18.001], [3.557, 5.713, 19.901], [5.406, 4.101, 21.934], [3.959, 4.125, 16.469], [8.907, 4.105, 21.938], [6.614, 9.202, 18.618], [5.605, 0.467, 17.96], [3.656, 1.334, 23.688], [0.155, 6.586, 23.699], [3.658, 10.466, 22.218], [6.552, 3.408, 16.591], [7.156, 6.585, 23.694], [1.907, 4.105, 21.933], [10.407, 7.958, 19.596], [6.995, 0.114, 20.156], [3.664, 0.363, 20.05], [5.329, 1.659, 19.624], [0.159, 3.775, 23.748], [7.247, 7.749, 19.795], [5.406, 7.88, 23.324], [0.155, 10.468, 22.219], [5.508, 6.416, 19.571], [7.155, 3.775, 23.75], [8.531, 10.154, 18.233], [0.155, 9.028, 23.747], [8.904, 1.381, 21.738], [1.348, 4.088, 16.195], [2.715, 4.018, 18.094], [4.143, 3.084, 19.023], [5.116, 7.769, 13.302], [8.796, 1.133, 19.55], [8.968, 6.677, 19.746], [8.905, 7.881, 23.325], [8.907, 6.632, 21.74], [3.658, 6.585, 23.696], [5.406, 2.629, 23.324], [5.404, 1.38, 21.738], [0.156, 1.335, 23.691], [1.976, 0.479, 19.05], [7.154, 9.026, 23.749], [2.764, 0.322, 16.95], [5.404, 6.628, 21.741], [5.674, 5.552, 15.127], [8.906, 2.63, 23.324], [1.905, 7.882, 23.328], [1.606, 2.351, 18.164], [7.294, 5.198, 20.043], [0.156, 5.22, 22.225], [5.407, 9.351, 21.932], [3.657, 5.218, 22.223], [7.157, 1.334, 23.695], [8.868, 9.625, 16.313], [7.157, 5.217, 22.222], [1.905, 6.632, 21.743], [1.906, 2.63, 23.32], [7.157, 10.468, 22.221], [3.656, 3.776, 23.748], [6.264, 7.602, 15.196], [0.218, 5.493, 20.172], [7.752, 2.673, 14.894], [9.881, 2.867, 10.212], [5.18, 9.725, 12.692], [1.66, 5.879, 17.931], [1.981, 8.862, 14.571], [2.012, 8.852, 18.487], [2.074, 5.054, 14.497], [1.81, 6.69, 13.024], [10.386, 5.758, 16.598], [9.376, 2.57, 18.3], [4.744, 8.947, 15.771], [4.304, 6.867, 11.694], [7.975, 8.888, 14.509], [1.928, 9.132, 11.903], [0.048, 2.282, 16.338], [3.636, 2.637, 14.358]]}, "run_times": ["melt and quench of 2 cells with the learned potential PET-MAD, 64 runs (162 atoms): 2,066 to 5,110 s each on 4 vCPUs (AMD EPYC, Intel Xeon).", "r²SCAN relaxation in VASP, 114 runs (162 atoms): 1,235 to 19,064 s each on 16 vCPUs (AMD EPYC, Intel Xeon).", "HSE06 single point in VASP, 3 runs (162 atoms): 1,603 to 1,974 s each on 16 vCPUs (AMD EPYC)."]}